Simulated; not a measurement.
{"formula": "Ag5Rh2F12", "space_group": "C2/m", "property": "band gap and magnetic moments under pressure", "method": {"name": "r²SCAN, from cells of slightly less and more volume with the shape and atoms relaxed, at 0 K", "program": "dft", "known_error": "In our tests of r²SCAN on nine mostly stiff crystals without moments, the gap's dE/d ln V was on average 1.0 eV from the measured one and its dE/dP 7 meV per GPa, though a soft crystal's error per GPa can be many times that, and those tests say nothing of a magnet's slopes."}, "notes": ["The remaining notes are on the crystal's structure and ground state.", "r²SCAN can choose the wrong magnetic order, or give one to a crystal that really has none."], "caution": "Some of these results are doubtful; see the notes after them.", "structure": {"cell": {"a": 12.935, "b": 6.122, "c": 7.37, "beta": 108.73}, "sites": [["Ag", "2a", 0, 0, 0], ["Ag", "4i", 0.2867, 0, 0.1021], ["Ag", "4i", 0.3029, 0, 0.6932], ["Rh", "4h", 0, 0.2516, 0.5], ["F", "4i", -0.0044, 0, 0.3258], ["F", "4i", 0.4956, 0, 0.3204], ["F", "8j", 0.1301, 0.2346, 0.0536], ["F", "8j", 0.1604, 0.2613, 0.5807]], "relaxed_in": "r²SCAN", "starting_structure": "a calculated one from the Alexandria database"}, "values": {"gap_slope_with_pressure_meV_per_GPa": -14.8, "gap_slope_with_log_volume_eV": 0.79, "least_direct_gap_slope_with_log_volume_eV": 0.53, "log_moment_slope_with_log_volume": 0.54, "hydrostatic_bulk_modulus_GPa": 53.5}, "ground_state": {"method": "r²SCAN", "program": "dft", "energy_above_hull_meV_per_atom": 56, "band_gap_eV": 0.56, "magnetic_order": "antiferromagnetic"}, "notes_on_the_results": {"notes": ["With 2% less and more volume (steps of 0.02 in ln V), and the shape and atoms relaxed, in the same magnetic order, the pressure changes by +1.14 and −1.00 GPa, which is a bulk modulus of 53.5 GPa. Each 1% of volume changes a by 0.04%, b by 0.11% and c by 0.65%, and the angles too.", "The r²SCAN gap changes by −15 meV when squeezed and by +17 meV when stretched, so dE/d ln V is 0.79 eV and dE/dP is −14.8 meV per GPa.", "The least direct gap changes by −10 meV when squeezed and by +12 meV when stretched, so its dE/d ln V is 0.53 eV and its dE/dP is −9.9 meV per GPa.", "The integral of the spin density's size, which is 0.05 μB per atom, changes by −1.11% when squeezed and by +1.06% when stretched, so d ln m/d ln V is 0.54.", "A slope of under 1 eV in the volume is within the method's error, so even its sign is unsure.", "The remaining notes are on the crystal's structure and ground state.", "Without a U, the gap in r²SCAN of a compound with moments on an open d shell can be several times too narrow."]}, "run_times": {"this_property": ["r²SCAN relaxation in a fixed cell, 11 runs (38 atoms, 80 k-points, spin-polarised): from 69 s (2 steps) to 2.3 min (4 steps) on 16 vCPUs (AMD EPYC), summing to 20 min.", "r²SCAN single point with band energies, 3 runs (38 atoms, 80 k-points, bands at 65 k-points, spin-polarised): 74 to 84 s each on 16 vCPUs (AMD EPYC), summing to 4.0 min.", "Together these used 6.4 vCPU-hours."]}}